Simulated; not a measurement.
{"formula": "Zr2Al3C4", "space_group": "P6_3/mmc", "property": "surface energy and work function", "of": {"face": "(1 0 -1 1)", "terminations": ["Zr, with Al at 0.15 Å, C (out of ZrC2) at 0.41 Å, Al at 0.67 Å, C at 1.02 Å, C at 1.13 Å, Al at 1.37 Å, ZrC (out of ZrC2) at 1.75 Å and Zr at 2.26 Å beneath it as cut", "Al, with C (out of ZrC2) at 0.26 Å, Al at 0.52 Å, C at 0.87 Å, Al at 1.22 Å, ZrC (out of ZrC2) at 1.60 Å and C at 2.42 Å beneath it as cut"]}, "method": {"name": "r²SCAN on a slab", "program": "dft"}, "notes": ["The cut isn't flat, but goes round some atoms.", "The cut breaks 16.0 Zr–Zr (3.25 to 3.35 Å), 12.0 Zr–C (2.33 to 2.48 Å), 9.3 Zr–Al (2.96 Å) and 8.0 Al–C (1.93 to 2.05 Å) bonds per nm², for the two new faces together.", "The slab's two sides differ, so its energy and stress are their means, and any pair of numbers is in the order of the terminations.", "The slab is bare and stoichiometric. A learned potential (PET-OMat) chose its cut and starting positions, from which r²SCAN relaxed it, with its middle held."], "caution": "Some of these results are doubtful; see the notes after them.", "structure": {"cell": {"a": 3.349, "c": 22.228}, "sites": [["Zr", "4f", "1/3", "2/3", 0.5587], ["Al", "2c", "1/3", "2/3", 0.25], ["Al", "4e", 0, 0, 0.1597], ["C", "2a", 0, 0, 0], ["C", "2b", 0, 0, 0.25], ["C", "4f", "1/3", "2/3", 0.1289]], "relaxed_in": "r²SCAN", "starting_structure": "a calculated one from the Materials Project", "slab": {"atoms": 72, "thickness_A": 11.5, "surface_cell": {"a": 3.35, "b": 22.48, "gamma": 85.7}}}, "values": {"mean_surface_energy_J_per_m2": null, "work_function_eV": null}, "ground_state": {"method": "r²SCAN", "program": "dft", "energy_above_hull_meV_per_atom": 0, "magnetic_order": "none"}, "notes_on_the_results": {"notes": ["More than 3.5 Å below the face, neighbouring atoms move 0.5 Å against each other as the slab relaxes, so it may no longer be a piece of this crystal. So its figures are unreliable, and none is given as a value."], "on_the_method": {"known_error": "None applies, since it gives no value."}}, "run_times": {"this_property": ["The learned potential PET-OMat, first guess at the structure, which DFT may not use (18 atoms): 15 s on 4 vCPUs (Intel Xeon).", "The learned potential PET-OMat, screening and relaxations of candidate slabs, 4 runs: from 49 s (at most 112 atoms, 1 face) to 4.3 min (at most 200 atoms, 8 faces) on 16 vCPUs (AMD EPYC), summing to 8.9 min.", "r²SCAN relaxation in a fixed cell (18 atoms, 121 k-points, cell with vacuum, 5 steps): 37 s on 4 vCPUs (Intel Xeon 6975P-C).", "r²SCAN single point, 2 runs (18 atoms): 25 s (289 k-points, cell with vacuum) and 29 s (867 k-points) on 4 vCPUs (Intel Xeon 6975P-C).", "r²SCAN relaxation in a fixed cell, 2 runs (72 atoms, 22 k-points, cell with vacuum): 90 s (8 steps) and 1.9 min (7 steps) on 16 vCPUs (AMD EPYC).", "r²SCAN single point, 4 runs: from 28 s (18 atoms, 1,173 k-points) to 2.5 min (72 atoms, 51 k-points, cell with vacuum) on 16 vCPUs (AMD EPYC), summing to 4.6 min.", "Together these used 4.7 vCPU-hours.", "These runs were for 3 cuts of its faces together."]}}